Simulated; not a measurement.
{"formula": "BaSeO4", "space_group": "P2_1/c", "property": "lattice thermal conductivity", "of": {"temperature_K": 600}, "method": {"name": "the phonons' Boltzmann equation with three-phonon, four-phonon and isotope scattering, and wave-like tunnelling between branches, on forces from r²SCAN", "program": "The DFT code, phono3py 4.13 and FourPhonon 1.3, with our own scripts for the force constants", "known_error": "In our tests near 300 K, some in PBEsol, crystals that were too anharmonic for this method or had imaginary modes came out at 0.3 to 4 times the measured value."}, "notes": ["The crystal is taken as perfectly ordered, and any mixing of its elements on one kind of site, as in a solid solution, would usually lower the conductivity, and greatly if their masses differ widely.", "An element's sites are numbered in the order in which the structure lists them.", "Wavevectors q are in the reciprocal axes of the conventional cell.", "The remaining notes are on the crystal's structure and ground state.", "The gap in r²SCAN is typically 20 to 30% too narrow, by our tests."], "caution": "Some of these results are doubtful; see the notes after them.", "values": {"conductivity_W_per_m_K": null}, "structure": {"cell": {"a": 7.165, "b": 7.687, "c": 9.114, "beta": 127.55}, "sites": [["Ba", "4e", 0.1774, 0.1618, 0.2809], ["Se", "4e", 0.3027, 0.6693, 0.1897], ["O", "4e", 0.1149, 0.6672, 0.6192], ["O", "4e", 0.2013, 0.5109, 0.2441], ["O", "4e", 0.3119, 0.6197, 0.018], ["O", "4e", 0.4272, 0.2225, 0.1359]], "relaxed_in": "r²SCAN", "starting_structure": "a calculated one from the Alexandria database"}, "ground_state": {"method": "r²SCAN", "program": "dft", "energy_above_hull_meV_per_atom": 6, "magnetic_order": "none"}, "notes_on_the_results": {"notes": ["The conductivity isn't settled, since the calculation gives its phonons a mean width of 12.4% of their frequencies, which is too wide for the method, whose limit is 8%. That width may be the method's error, since the crystal has stiff bonds, with phonons up to 937 cm⁻¹, and where such bonds swing, as in a molecular ion, this method can overstate four-phonon scattering. Without four-phonon scattering, whose calculated rates are unsure once they are so high, the mean width would be 4.1%. The fitted force constants give no imaginary phonon.", "The solution itself came to 0.78 W/(m K), as a mean over directions. That and the figures below may be far off, and count as no values. In our tests, crystals that were too anharmonic mostly came out at 0.4 to 0.9 times their measured conductivities, but CuI at 4 times. The force constants were fitted to the forces in 70 randomly displaced supercells, with Born charges found by perturbation theory with r²SCAN.", "By direction, the solution came to 0.91 W/(m K) along a, 0.74 along b and 0.79 along c, and its principal values are 0.69, 0.74 and 0.91. The lowest lies 4° from the normal to a and b.", "The heat capacity is 2.28 MJ/(m³ K). In displacements as large as classical thermal motion's, the cubic forces are 23% of the harmonic ones. The strongest bonds set that figure, which says little of a loosely held atom. Over all the modes, most of which carry little heat, the phonons' widths are on average 12.4% of their frequencies, and would be 4.1% without four-phonon scattering. Four-phonon collisions make 37% of the scattering of those that carry the heat.", "Half of the heat is carried by phonons below 40 cm⁻¹, and nine tenths below 397, in a spectrum that reaches 937 and whose widest gap runs from 463 to 824. Half is carried by free paths of over 4.8 nm, in modes that hold 0.65% of the heat capacity. Half is carried by phonons that are faster than 2.0 km/s, and half by those that live longer than 1.9 ps. These medians follow whichever modes still carry the heat, so more scattering can raise them.", "By frequency, in steps of 50 cm⁻¹ from zero, the shares of the heat are 63, 17, 5, 1, 0, 0, 0, 4 and 8%, with 2% above 450. By branch, counted from the lowest at each wavevector, the first 6 carry 26, 23, 18, 4, 2 and 1%, and the other 66 together 26%.", "These are the 8 modes with the largest shares of the heat on this mesh of 245 wavevectors, each with its number of equivalent wavevectors, its frequency, speed and lifetime, and their joint share: branch 1 at q = (0, 1/7, 0), ×2, 12 cm⁻¹, 1.9 km/s, 30 ps, 3.4%; branch 3 at q = (0, 1/7, 0), ×2, 28 cm⁻¹, 4.4 km/s, 5.0 ps, 3.0%; branch 1 at q = (1/7, 1/7, −1/5), ×4, 23 cm⁻¹, 2.5 km/s, 6.9 ps, 3.0%; branch 3 at q = (1/7, 1/7, 0), ×4, 40 cm⁻¹, 3.8 km/s, 2.9 ps, 2.9%; branch 3 at q = (1/7, 0, 0), ×2, 34 cm⁻¹, 4.3 km/s, 3.1 ps, 2.6%; branch 2 at q = (0, 1/7, 0), ×2, 15 cm⁻¹, 2.3 km/s, 15 ps, 2.6%; branch 3 at q = (1/7, 0, −1/5), ×2, 35 cm⁻¹, 4.4 km/s, 3.1 ps, 2.5%; branch 1 at q = (1/7, 0, −1/5), ×2, 18 cm⁻¹, 2.2 km/s, 12 ps, 2.4%. The modes nearest Γ also stand for the longer waves that the mesh misses, so their shares, and those of the lowest frequencies, depend on the mesh. The four-phonon rates are sampled at random, so the lifetime and share of a mode that is scattered mostly that way can be far off.", "It would be 48% higher without four-phonon scattering, the same with one isotope of each element, and the same by relaxation times. Tunnelling between modes gives 50% of it, or 0.39 W/(m K), which is left out of the shares of the heat above. Our own correction for the longest sound waves, which phono3py's mesh samples poorly, gives 8% of the conductivity. In grains of 100 nm, whose walls scatter every phonon, it is 0.75 W/(m K), or 96% as much. That includes 0.39 W/(m K) of tunnelling, which was calculated again with the walls' scattering added to the modes' widths. Of the heat in those grains, tunnelling aside, half is carried below 41 cm⁻¹ and nine tenths below 405, and the lowest three branches carry 64%. With tunnelling, the conductivity within such a grain is 0.88 W/(m K) along a, 0.70 along b and 0.76 along c. Tunnelling isn't calculated again for the mean values without four-phonon scattering and with one isotope of each element, but is held at 0.39 W/(m K).", "By the fitted force constants, the lowest optical mode at Γ is 53 cm⁻¹, with 41% of its kinetic energy on Ba, 30% on Se and 29% on O (14% on O4); and the lowest mode of the waves that double the cell, at q = (0, 0, 1/2), is 38 cm⁻¹, moving the atoms mostly along a, with 55% of its kinetic energy on Ba, 23% on Se and 22% on O. Under 40 cm⁻¹ the fit can be off by tens of cm⁻¹, and can hide a weak instability. A mode can be low because its atoms are heavy, so these shares needn't show which atom is held most loosely.", "At 600 K its phonons are strongly damped. Heat then also shifts their frequencies, which is left out, and can change the value by a third or more. The widths and the four-phonon share may be too high, and the conductivity too low, since the crystal has stiff bonds, with phonons up to 937 cm⁻¹, and where such bonds swing, as in a molecular ion, this method can overstate four-phonon scattering.", "A separate calculation of its harmonic spectrum, by frozen waves, found no imaginary mode at its own wavevectors.", "The remaining notes are on the crystal's structure and ground state.", "The crystal lies 6 meV per atom above another structure of this formula, a measured one (COD 8102886) in space group Pnma."]}, "run_times": {"this_property": ["Drawing of randomly displaced supercells: 3 s on 4 vCPUs (Intel Xeon).", "r²SCAN single point, 74 runs: from 5 s (96 atoms, 2 k-points) to 34 s (120 atoms, 2×2×2 k-mesh) on 16 vCPUs (AMD EPYC), summing to 16 min.", "r²SCAN DFPT permittivity and Born charges with their ground state (24 atoms, 24 k-points, further k-points of its own for the field's response): 21 s on 16 vCPUs (AMD EPYC).", "phono3py and FourPhonon, phonon Boltzmann transport with three-phonon scattering and randomly sampled four-phonon processes, after a fit of force constants to given forces (24 atoms, 245 three-phonon q-points): 8.1 min on 16 vCPUs (AMD EPYC).", "Together these used 6.5 vCPU-hours."]}}